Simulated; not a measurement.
{"step": "SiICH3* → SiCH3* + I*", "face": "C54-TiSi₂(131)", "about": "Part of a network of reactions for the thermal atomic layer deposition of TiSi2 on itself. The slab was cut from the crystal at rev-vdW-DF2's lattice (a = 4.805, b = 8.267, c = 8.541 Å), and is 7.5 Å thick, with its lowest 50% of atoms held and Si and Ti outermost. In rev-vdW-DF2 its surface energy is 10% above that of the lowest face that was tried, (111), at chemical potentials midway between those of the film's equilibria with its two neighbouring solids. In rev-vdW-DF2's tests of this slab with Cl, CO and an adatom, a finer k-mesh than the energies' moved an energy of adsorption by up to 0.01 eV (0.8%), a wider cell (where the site was the same) by 0.008 eV (0.5%), and more held layers by 0.01 eV (0.7%), where the percentages are of those energies' mean size. By rev-vdW-DF2's static energies this ending would take up more Si even at the film's Si-poor limit, so a lone fragment here binds to a face that would probably be partly covered. The film is taken to be this form of the crystal, though it may grow in another, or be amorphous.", "method": "Plane-wave PAW DFT in our DFT code. rev-vdW-DF2 made the structures and vibrations, from starts that learned potentials proposed, and r²SCAN+rVV10, optB88-vdW and RPBE are single points on those structures. optB88-vdW is close kin to rev-vdW-DF2, so their agreement shows little, and RPBE has no dispersion, so it binds large fragments too weakly. A star marks what is adsorbed. Each fragment is alone in its cell on a clean face, where a film that grows is crowded and rough. Energies are electronic, with no zero-point energy unless they say so. The slab is Ti24Si48, with its lowest 36 atoms held, in a cell of 1.11 nm² by 25 Å, with a dipole correction. Its k-mesh is 2×2 shifted for structures and 3×3 shifted for energies, which are extrapolated from a Gaussian smearing of 0.2 eV. Each energy had a search for lower electronic states. rev-vdW-DF2's also tested for a magnet, and the other methods have spin only where it found one. Wavenumbers are with the slab held still, so by the reduced mass the stretch of a bond to one of its atoms is too low, by up to about half where that atom is much the lighter. Reactants and products are each at their lowest found, and apart, from runs that aren't among those timed here. Atoms count as bonded within 1.22 times the sum of their covalent radii plus 0.1 Å, and hollows of different stacking aren't told apart.", "search": "The learned potential PET-MAD began 18 scans and 40 guesses with the bonds half made, and refined the lowest, which it also tried at 24 other places. Another learned potential climbed from 32 copies of the lowest tops. DFT tried 3 of the lowest paths, and a lower one may exist. Moves between sites and conformers are taken to be faster than the step. One calculator jumped between all these structures, which is the likely cause of any warning on its trajectory's energy.", "known_errors": ["Against 15 barriers of small molecules on Ru, Rh, Ir and NiAl, derived from measurements (three are those of functionals that match molecular beams, one of them RPBE), the mean absolute error was 0.41 eV (46% of the mean size) in rev-vdW-DF2, 0.50 (55%) in r²SCAN+rVV10, 0.35 (39%) in optB88-vdW and 0.16 (18%) in RPBE. On average rev-vdW-DF2 put the 7 from the gas 0.56 eV (77%) too low, the 5 splittings on the surface 0.29 eV (31%) too low and the 3 recombinations 0.28 eV (22%) too high. In rev-vdW-DF2, 29 differences between them of over 0.2 eV (0.87 on average) were 58% off, and 86% had the right sign. So rev-vdW-DF2 missed our pass mark (0.2 eV and 25%, with differences under 50% off and 85% right in sign). RPBE met it. Trends between faces are barely tested. No measured case had a halogen, a precursor or a large ligand, or was on Mo or a silicide.", "A random 162 steps were searched again on PET-MAD alone, about three times as hard and from another seed. In rev-vdW-DF2 its top was over 0.1 eV lower (about 14% of a typical barrier) in 24, and that much higher in 11. Only 10 of the lower ones were converged saddles that lead to the products, and those were at most 0.5 eV lower.", "As a test of the program alone, VASP made r²SCAN+rVV10 single points on the same structures for 1099 steps of smaller fragments without spin. Its barriers differed from our DFT code's by a mean 0.004 eV (0.6% of their mean size), and by at most 0.03."], "outcome": "The top is a saddle that was converged on DFT's forces, with a negative curvature along its mode. DFT relaxations from its two sides gave the structures before and after it. Those could stop at 0.05 eV/Å, so either may be a shelf and no true minimum.", "top_above_the_reactants_eV": {"rev-vdW-DF2": 0.06, "r²SCAN+rVV10": 0.06, "optB88-vdW": 0.08, "RPBE": 0.07, "range": "0.02 eV, of values near zero (0.02 eV without RPBE)"}, "reaction_energy_eV": {"rev-vdW-DF2": -0.92, "r²SCAN+rVV10": -1.07, "optB88-vdW": -0.88, "RPBE": -1.0, "range": "0.19 eV, 20% of their mean size (0.19 eV without RPBE)", "signs": "agree"}, "rates": {"about": "By transition-state theory, at kT/h over the highest in free energy of the top and the two sides, with no tunnelling, diffusion or count of equivalent paths. Where two fragments meet, a constant is per site, and is to be multiplied by both coverages. The adsorbate's atoms vibrate harmonically on a rigid slab, with imaginary modes and those under 50 cm⁻¹ raised to that, which understates the entropy of what is loosely bound.", "°C": [200, 300, 400], "forward": {"rev-vdW-DF2_zero_point_change_to_the_top_eV": 0.0, "rev-vdW-DF2_prefactor_over_the_top_at_300_°C_per_s": "1.4e+12", "log10_rate_constant_per_s": {"rev-vdW-DF2": [11.5, 11.6, 11.7], "r²SCAN+rVV10": [11.6, 11.7, 11.8], "optB88-vdW": [11.3, 11.5, 11.6], "RPBE": [11.4, 11.5, 11.6], "range": [0.3, 0.2, 0.2], "range_without_RPBE": [0.3, 0.2, 0.2]}}, "backward": {"rev-vdW-DF2_zero_point_change_to_the_top_eV": -0.01, "rev-vdW-DF2_prefactor_over_the_top_at_300_°C_per_s": "7.7e+11", "log10_rate_constant_per_s": {"rev-vdW-DF2": [1.5, 3.3, 4.6], "r²SCAN+rVV10": [0.0, 2.1, 3.5], "optB88-vdW": [1.7, 3.5, 4.7], "RPBE": [0.5, 2.5, 3.9], "range": [1.7, 1.4, 1.2], "range_without_RPBE": [1.7, 1.4, 1.2]}}}, "in_rev-vdW-DF2": {"apart": {"SiICH3*": "Si to 1 Si and 1 Ti; I to 1 Ti", "SiCH3*": "Si to 3 Si and 2 Ti", "I*": "I to 1 Ti"}, "along_the_path": {"before": {"eV_against_the_top_on_the_structures_mesh": -0.06, "parting_Si5–I6_Å": 2.7, "bonded": "Si to 1 Si and 1 Ti; I to 1 Ti"}, "top": {"eV_against_the_top_on_the_structures_mesh": 0.0, "parting_Si5–I6_Å": 2.86, "bonded": "Si to 2 Si and 1 Ti; I to 1 Ti"}, "after": {"eV_against_the_top_on_the_structures_mesh": -0.9, "parting_Si5–I6_Å": 4.23, "bonded": "Si to 3 Si and 2 Ti; I to 2 Ti"}}, "at_the_top": {"bonds_to_the_slab_Å": {"Si5–Si(s)": [2.4, 2.9], "Si5–Ti(s)": [2.55], "I6–Ti(s)": [2.76]}, "own_bonds_Å": {"C1–H2": 1.1, "C1–H3": 1.1, "C1–H4": 1.1, "C1–Si5": 1.91, "Si5–I6": 2.86}, "bader_charge_e": -0.38, "bader_charges_e": {"C1": -0.69, "H2": 0.02, "H3": 0.02, "H4": 0.03, "Si5": 0.7, "I6": -0.47}, "work_function_eV": {"clean": 4.38, "with_it": 4.45}, "d_band_centre_of_the_bonded_atoms_when_clean_eV": 0.95, "largest_move_of_a_slab_atom_Å": 0.12, "wavenumbers_cm-1": "41i 35 89 101 121 166 195 218 245 630 731 753 1205 1384 1396 2927 3009 3031", "structure_Å": "C1 0.00 0.00 3.25; H2 0.38 1.03 3.17; H3 0.42 -0.47 4.15; H4 -1.09 0.03 3.33; Si5 0.58 -0.92 1.69; I6 -0.74 -3.26 2.68; Si(s) 0.93 -2.65 -0.62; Si(s) -0.25 0.50 -0.06; Ti(s) 2.45 -0.69 -0.03; Ti(s) -1.22 -3.86 0.03"}}, "run_times": ["a search for a fragment's poses with the learned potential PET-MAD (78 atoms): 586 s on 16 vCPUs (AMD EPYC).", "a search for a step's saddles with the learned potential PET-MAD (78 atoms): 811 s on 16 vCPUs (AMD EPYC).", "rev-vdW-DF2 search for a saddle and its ends in our DFT code, with the learned potential PET-MAD choosing the steps (78 atoms): 592 s on 16 vCPUs (AMD EPYC).", "rev-vdW-DF2 relaxation of a slab in our DFT code (72 atoms): 31 s on 16 vCPUs (AMD EPYC).", "rev-vdW-DF2 single point on a slab in our DFT code, with a search for lower electronic states, 3 runs (72 to 78 atoms): 14 to 344 s each on 16 vCPUs (AMD EPYC).", "r²SCAN+rVV10 single point on a slab in our DFT code, with a search for lower electronic states, 2 runs (72 to 78 atoms): 104 to 107 s each on 16 vCPUs (AMD EPYC).", "optB88-vdW single point on a slab in our DFT code, with a search for lower electronic states, 2 runs (72 to 78 atoms): 26 to 31 s each on 16 vCPUs (AMD EPYC).", "RPBE single point on a slab in our DFT code, with a search for lower electronic states, 2 runs (72 to 78 atoms): 40 to 81 s each on 16 vCPUs (Intel Xeon).", "searches for saddles and their ends with a learned potential, and not DFT (78 atoms): 24 s on one shared H100.", "rev-vdW-DF2 force constants of an adsorbate by finite differences in our DFT code (78 atoms): 406 s on 16 vCPUs (AMD EPYC)."]}